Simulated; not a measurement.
{"material": "amorphous Si₁₈Ge₁₃Se₄₇Te₂₂", "family": "infrared chalcogenide glasses", "design": {"base": "Se", "second": "Te", "second_percent": 22, "third": "Si", "third_percent": 18, "fourth": "Ge", "fourth_percent": 13}, "nominal_atomic_percent": {"Ge": 13.0, "Se": 47.0, "Si": 18.0, "Te": 22.0}, "method": "One cell of this glass, which learned potentials quenched from the melt and DFT then relaxed. One cell's values scatter about the glass's. The melts were cooled under a load, which was chosen to bring six trial glasses near their measured densities. So fast a quench leaves more disorder than a real glass has, and the composition may really crystallise or unmix. VASP then calculated the cells in r²SCAN+rVV10 at one k-point, without spin. A cell counts as relaxed if no force is over 0.15 eV/Å. A learned potential proposes how the ions follow a strain or a field, and directions in which it slides are pinned. That can leave one cell's modulus a fifth too high. The moduli are Voigt's averages, an upper bound. Neighbours are counted within 0.4 Å of the sum of their covalent radii but not across four-membered rings, and their means are over the atoms. The mean bond length averages each kind of bond's median. The formation energy is from the elements' crystals and molecules, whose runs had their own cutoff and k-meshes, with no correction. The electrons' responses are plain r²SCAN's. The spectrum is of independent electrons on a finer mesh, with the empty bands raised by HSE06's shift. Tauc's line is fitted where α is 100,000 to 400,000 per cm. The index is at 1550 nm, from that spectrum alone. The index leaves out the defects' absorption, below the Tauc gap or under 0.25 eV in r²SCAN. A nearly gapless cell's index can be a fifth from the others'.", "check_against_measurements": {"summary": "Against measurements on chalcogenide films and glasses, this method's mean error, and its root-mean-square error in a change, were: density 3% low and 4% (32 cases, and 1 with no value); Young's modulus 14% low and 20% (32 cases); index 7% high and 11% (18 cases); dielectric constant κ 4% high and 24% (8 cases, and 2 with no value); Tauc gap 22% low and 29% (27 cases). Over amorphous materials of all sorts, they were 1% high and 2% for 50 bond lengths, and 1% high and 13% for 53 coordination numbers. Between like materials the Tauc gap did no better than predicting no change. There were too few cases to judge dielectric constant κ. No formation energy or thermal conductivity was compared.", "properties": {"density": {"bar": "met", "least_change_taken_as_resolved": "10%"}, "Young's modulus": {"bar": "missed, with an error in a change of 20%, against a bar of 13% and 44% for predicting no change", "least_change_taken_as_resolved": "22%"}, "refractive index": {"bar": "missed, with an error in a change of 11%, against a bar of 3.5% and 22% for predicting no change", "least_change_taken_as_resolved": "13%"}, "mean bond length": {"bar": "missed, with an error in a change of 2.7% among films, against a bar of 2% and 22% for predicting no change", "least_change_taken_as_resolved": "4%"}, "mean coordination number": {"bar": "missed, with an error in a change of 13% (15% among films), against a bar of 10% and 69% for predicting no change", "least_change_taken_as_resolved": "17%"}}, "failed": {"Tauc gap, between like materials": "an error in a change of 29%, against a bar of 9% and 24% for predicting no change"}}, "atoms_in_the_cell": {"Ge": 13, "Se": 47, "Si": 18, "Te": 22}, "density_g_per_cm3": 4.227, "youngs_modulus_gpa": 18.557, "mean_coordination": 2.66, "mean_bond_length_angstrom": 2.422, "formation_energy_ev_per_atom": -0.223, "refractive_index": 2.723, "tauc_gap_ev": 1.05, "bulk_modulus_gpa": 11.707, "shear_modulus_gpa": 7.508, "electronic_dielectric_constant": 7.686, "hse06_gap_between_levels_at_gamma_ev": 1.116, "failures": [], "structure_from_the_learned_potential": {"cubic_cell_side_angstrom": 14.713, "positions_angstrom": {"Ge": [[9.373, 7.559, 1.92], [9.559, 8.473, 12.636], [9.72, 0.019, 2.576], [11.709, 13.243, 7.926], [11.73, 9.656, 0.763], [11.896, 10.235, 10.52], [8.647, 5.503, 10.752], [0.014, 2.376, 12.204], [7.581, 12.883, 7.905], [11.322, 4.628, 4.308], [3.006, 4.899, 14.395], [11.299, 0.588, 5.311], [3.702, 9.858, 14.286]], "Se": [[11.203, 0.786, 7.807], [12.734, 1.478, 11.244], [4.53, 6.098, 1.115], [9.562, 10.2, 10.94], [0.911, 5.537, 5.705], [1.647, 2.976, 10.56], [8.018, 13.752, 1.195], [3.256, 2.175, 5.095], [3.751, 7.909, 6.959], [6.281, 13.742, 6.086], [0.322, 0.574, 3.863], [10.105, 4.014, 11.999], [12.424, 12.655, 10.35], [12.485, 2.618, 4.587], [7.844, 11.313, 3.942], [8.972, 0.902, 4.581], [2.41, 13.264, 5.84], [6.341, 2.713, 1.987], [3.828, 0.763, 8.569], [7.765, 0.117, 9.33], [12.282, 9.245, 8.392], [9.265, 9.52, 0.084], [4.482, 10.535, 4.41], [14.648, 11.543, 3.403], [1.055, 14.073, 10.42], [2.752, 13.079, 1.97], [0.565, 9.348, 6.257], [9.922, 13.997, 12.523], [8.051, 5.083, 0.089], [7.631, 7.164, 12.14], [4.735, 3.602, 13.353], [6.779, 4.17, 10.116], [4.654, 5.146, 4.521], [9.681, 6.822, 9.102], [9.447, 3.415, 7.562], [0.307, 1.595, 7.372], [0.661, 7.104, 8.997], [13.894, 12.698, 7.075], [3.663, 4.462, 8.187], [7.098, 1.229, 12.856], [0.897, 10.637, 9.781], [8.94, 4.574, 3.81], [12.731, 4.514, 9.044], [6.898, 6.25, 7.011], [13.704, 4.483, 12.724], [11.493, 6.244, 6.118], [6.435, 2.497, 6.646]], "Si": [[1.537, 7.369, 6.899], [1.388, 13.276, 3.796], [14.562, 9.136, 8.399], [7.857, 14.187, 11.512], [12.208, 3.714, 11.12], [5.892, 4.375, 0.438], [1.659, 1.196, 9.144], [6.189, 11.511, 5.556], [8.741, 0.342, 14.172], [7.32, 4.192, 7.895], [1.637, 0.727, 5.724], [14.531, 12.55, 9.246], [4.211, 2.513, 7.141], [10.795, 5.176, 8.003], [6.215, 9.989, 2.969], [8.421, 3.619, 1.806], [1.135, 11.541, 1.444], [4.671, 5.868, 6.672]], "Te": [[6.374, 10.559, 7.913], [1.085, 1.219, 14.285], [10.828, 9.466, 3.402], [13.212, 9.383, 12.592], [2.673, 11.804, 12.795], [1.844, 9.147, 1.229], [13.234, 7.992, 3.553], [4.1, 8.053, 12.4], [10.256, 2.061, 0.781], [11.837, 12.362, 0.433], [5.894, 10.822, 0.589], [2.39, 6.018, 3.681], [1.877, 6.524, 12.673], [1.417, 3.45, 1.162], [11.912, 13.499, 3.109], [4.454, 13.877, 13.05], [11.721, 7.052, 12.564], [14.517, 12.372, 14.138], [12.704, 5.65, 2.327], [6.413, 12.192, 11.909], [6.982, 7.636, 3.157], [9.825, 11.67, 7.227]]}}, "structure_relaxed_by_dft": {"cubic_cell_side_angstrom": 14.629, "positions_angstrom": {"Ge": [[9.401, 7.667, 1.81], [9.654, 8.666, 12.65], [9.696, 14.625, 2.63], [11.567, 13.086, 7.934], [11.917, 10.225, 0.953], [12.009, 9.812, 10.427], [8.656, 5.61, 10.818], [14.552, 2.273, 12.225], [7.447, 12.906, 7.757], [11.198, 4.578, 4.371], [2.946, 4.798, 14.294], [11.186, 0.564, 5.374], [3.858, 9.668, 14.086]], "Se": [[11.047, 0.723, 7.816], [12.592, 1.404, 11.179], [4.487, 6.04, 1.056], [9.565, 10.245, 10.894], [0.911, 5.451, 5.605], [1.586, 2.928, 10.614], [8.017, 13.623, 1.242], [3.308, 2.148, 5.136], [3.71, 7.884, 6.885], [6.095, 13.746, 5.938], [0.388, 0.615, 3.847], [9.934, 3.816, 11.832], [12.294, 12.509, 10.202], [12.38, 2.574, 4.637], [7.754, 11.204, 3.92], [8.875, 0.824, 4.629], [2.377, 13.161, 5.849], [6.274, 2.62, 2.027], [3.825, 0.787, 8.628], [7.613, 0.154, 9.271], [12.035, 9.294, 7.864], [9.478, 9.749, 0.185], [4.369, 10.475, 4.255], [0.056, 11.498, 3.234], [1.075, 13.89, 10.317], [2.908, 13.128, 1.971], [0.612, 9.29, 5.961], [9.821, 13.691, 12.477], [8.003, 4.96, 0.115], [7.733, 7.238, 12.298], [4.672, 3.463, 13.293], [6.677, 4.424, 10.164], [4.659, 5.099, 4.474], [9.73, 6.906, 9.163], [9.408, 3.463, 7.703], [0.323, 1.621, 7.377], [0.463, 7.099, 8.753], [13.721, 12.687, 6.94], [3.649, 4.512, 8.167], [7.027, 1.068, 12.767], [0.732, 10.471, 9.529], [8.822, 4.451, 3.881], [12.687, 4.475, 9.076], [6.912, 6.262, 6.908], [13.535, 4.346, 12.833], [11.447, 6.246, 6.104], [6.44, 2.525, 6.749]], "Si": [[1.488, 7.335, 6.736], [1.465, 13.24, 3.757], [14.252, 9.108, 8.012], [7.792, 13.988, 11.392], [12.091, 3.652, 11.131], [5.844, 4.268, 0.45], [1.637, 1.169, 9.169], [6.025, 11.504, 5.446], [8.716, 0.239, 14.089], [7.29, 4.277, 7.968], [1.659, 0.725, 5.747], [14.348, 12.45, 9.111], [4.215, 2.528, 7.197], [10.791, 5.228, 8.04], [6.152, 9.893, 2.878], [8.363, 3.519, 1.849], [1.389, 11.514, 1.38], [4.676, 5.87, 6.608]], "Te": [[6.115, 10.65, 7.845], [1.083, 1.089, 14.236], [10.468, 9.139, 3.79], [13.332, 9.503, 13.308], [2.732, 11.52, 12.497], [2.126, 9.114, 1.296], [12.94, 7.983, 3.173], [4.072, 7.814, 12.213], [10.213, 1.968, 0.797], [12.044, 12.947, 0.266], [6.004, 10.708, 0.466], [2.384, 5.913, 3.586], [1.766, 6.448, 12.635], [1.373, 3.364, 1.167], [11.942, 13.501, 3.164], [4.406, 13.685, 12.858], [11.788, 7.227, 12.755], [0.128, 12.329, 13.913], [12.37, 5.496, 2.224], [6.337, 11.975, 11.707], [6.928, 7.556, 2.995], [9.635, 11.568, 7.207]]}}, "run_times": ["melt and quench on a learned NEP in LAMMPS, and an anneal on PET-MAD-S 1.6, 6 runs (100 atoms): 1,164 to 1,375 s each on 4 vCPUs (AMD EPYC).", "r²SCAN+rVV10 relaxation in VASP, 6 runs (100 atoms): 798 to 1,440 s each on 16 vCPUs (AMD EPYC).", "r²SCAN response to a field in VASP, with no result, 3 runs: 124 to 8,610 s each on 16 vCPUs (AMD EPYC).", "r²SCAN+rVV10 elastic constants in VASP, 6 runs (100 atoms): 877 to 3,072 s each on 16 vCPUs (AMD EPYC).", "HSE06 levels in VASP, 4 runs (100 atoms): 154 to 1,009 s each on 16 vCPUs (AMD EPYC, Intel Xeon).", "r²SCAN optical spectrum in VASP, 4 runs (100 atoms): 622 to 1,215 s each on 16 vCPUs (AMD EPYC, Intel Xeon).", "r²SCAN response to a field in VASP (100 atoms): 2,161 s on 16 vCPUs (AMD EPYC).", "r²SCAN+rVV10 force constants in VASP (100 atoms): 485 s on 16 vCPUs (AMD EPYC)."]}